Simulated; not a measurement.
{"formula": "Ta3Nb4Mn", "space_group": "P4/mmm", "property": "relaxed structure and formation energy", "method": {"name": "r²SCAN", "program": "dft", "known_error": "On magnetic metals in our tests, it missed measured formation enthalpies by 0.08 eV per atom and volumes by 2% on average. Its competing phases and elements may have used any of our builds. Put on one zero, their energies agreed within 0.13 meV per atom in nine of ten, but about one magnetic run in fifty ended in another state."}, "notes": ["A learned potential took the relaxation's first steps, and DFT finished it. No distortion of lower symmetry was looked for, except any that an order of spins or orbitals brings, so the crystal may be unstable against one.", "The values with spin–orbit coupling rest on a further run, with no atom moved and the spins started along c. All the others leave it out.", "The hull is built from a list of measured and predicted phases of these elements, in the same method. Most of those were relaxed by a learned potential and then loosely by DFT, which in a few left the potential's cell as it was.", "In our tests the cohesive energies of 22 transition metals missed by 0.4 eV per atom on average, and a compound carries its elements' errors in proportion.", "The states at the Fermi level are averaged over about 0.1 eV.", "A label such as Ta1 counts that element's sites, in the structure's order.", "The formation energy is relative to bcc Ta, bcc Nb and antiferromagnetic δ-Mn (lower in r²SCAN than its usual form).", "Our list of phases has no other structure of this formula, so none was compared.", "r²SCAN can give a metal moments that are too large, or that the real one lacks, and can choose the wrong order."], "caution": "Some of these results are doubtful; see the notes after them.", "structure": {"cell": {"a": 3.273, "c": 13.019}, "sites": [["Ta", "1a", 0, 0, 0], ["Ta", "2g", 0, 0, 0.2559], ["Nb", "2h", 0.5, 0.5, 0.1294], ["Nb", "2h", 0.5, 0.5, 0.3832], ["Mn", "1b", 0, 0, 0.5]], "relaxed_in": "r²SCAN", "before_relaxation": {"source": "a calculated one from the Alexandria database", "space_group": "P4/mmm", "cell": {"a": 3.24, "c": 13.229}, "sites": [["Ta", "1a", 0, 0, 0], ["Ta", "2g", 0, 0, 0.2568], ["Nb", "2h", 0.5, 0.5, 0.1299], ["Nb", "2h", 0.5, 0.5, 0.3871], ["Mn", "1b", 0, 0, 0.5]]}}, "values": {"formation_energy_eV_per_atom": 0.033, "energy_above_hull_meV_per_atom": 69, "cohesive_energy_eV_per_atom": 6.57, "band_gap_eV": 0.0, "states_at_fermi_level_per_eV_per_atom": 1.17, "unenhanced_sommerfeld_coefficient_mJ_per_K2_per_mol_of_atoms": 2.77, "density_g_per_cm3": 11.54, "volume_Å3_per_atom": 17.43, "magnetic_order": "antiferromagnetic", "kind_of_order_is_decided_in_this_method": false, "net_moment_μB_per_formula_unit": 0.0, "formation_energy_with_spin_orbit_eV_per_atom": 0.031, "band_gap_with_spin_orbit_eV": 0.0, "states_at_fermi_level_with_spin_orbit_per_eV_per_atom": 1.2, "dimensions_of_bonding": 3, "is_polar": false, "nearest_neighbours_Å": {"Nb–Mn": 2.77, "Ta–Nb": 2.84}, "neighbours": {"Ta1": "8 Nb at 2.86 Å and 6 Ta (4 at 3.27 and 2 at 3.33 Å)", "Ta2": "8 Nb (4 at 2.84 and 4 at 2.85 Å), 1 Mn at 3.18 Å and 5 Ta (4 at 3.27 and 1 at 3.33 Å)", "Nb1": "8 Ta (4 at 2.84 and 4 at 2.86 Å) and 6 Nb (4 at 3.27, 1 at 3.30 and 1 at 3.37 Å)", "Nb2": "4 Mn at 2.77 Å, 4 Ta at 2.85 Å and 6 Nb (1 at 3.04, 4 at 3.27 and 1 at 3.30 Å)", "Mn": "8 Nb at 2.77 Å and 2 Ta at 3.18 Å"}, "shortest_distances_of_other_pairs_Å": {"Mn–Mn": 3.27}, "lowest_mixture_of_other_formulas": [{"formula": "Ta2Nb3", "space_group": "C2/m", "share_of_atoms": 0.515, "formation_energy_eV_per_atom": -0.005, "structure_is_by_analogy": true}, {"formula": "TaMn", "space_group": "Pm-3m", "share_of_atoms": 0.25, "formation_energy_eV_per_atom": -0.131, "structure_is_by_analogy": true}, {"formula": "Ta3Nb13", "space_group": "Amm2", "share_of_atoms": 0.235, "formation_energy_eV_per_atom": -0.003, "structure_is_from": "Alexandria"}], "energy_above_that_mixture_meV_per_atom": 69}, "notes_on_the_results": {"notes": ["The magnetic order is undecided, since the lowest states are too close to rank with confidence."]}, "run_times": {"relaxation_and_ground_state": ["The learned potential PET-OMat, first guess at the structure, which DFT may not use (8 atoms): 10 s on 4 vCPUs (AMD EPYC).", "r²SCAN single point, 2 runs (8 atoms, spin-polarised): 14 s (64 k-points) and 31 s (256 k-points, light settings) on 4 vCPUs (AMD EPYC).", "r²SCAN relaxation (8 atoms, 256 k-points, spin-polarised, 5 steps): 14 s on 16 vCPUs (AMD EPYC).", "r²SCAN relaxation (8 atoms, 256 k-points, 6 steps): 18 s on 4 vCPUs (AMD EPYC).", "r²SCAN single point, 8 runs: from 9 s (8 atoms, 256 k-points, light settings) to 33 s (16 atoms, 128 k-points, spin-polarised, light settings) on 4 vCPUs (AMD EPYC), summing to 2.9 min.", "r²SCAN single point, 5 runs (spin-polarised): from 12 s (16 atoms, 128 k-points, light settings) to 56 s (32 atoms, 225 k-points) on 16 vCPUs (AMD EPYC), summing to 2.5 min.", "r²SCAN single point with band energies (32 atoms, 225 k-points, bands at 74 k-points, spin-polarised): 2.0 min on 16 vCPUs (AMD EPYC).", "r²SCAN single point with density of states (32 atoms, 81 k-points, 648-point k-mesh for the density of states, spin-polarised): 64 s on 16 vCPUs (AMD EPYC).", "r²SCAN+SOC single point with density of states (32 atoms, 81 k-points, 648-point k-mesh for the density of states): 5.2 min on 16 vCPUs (AMD EPYC).", "Together these used 3.2 vCPU-hours."]}}